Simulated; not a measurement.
{"material": "amorphous La₆₂Hf₃₈ oxynitride with 35% N", "nominal_atomic_percent": {"Hf": 15.58, "La": 25.43, "N": 20.65, "O": 38.34}, "how_its_cells_were_made": "The learned potential PET-MAD-S 1.6 cooled 6 melts of about 100 atoms (starting temperature 4400 to 4500 K) at 97 to 300 K/ps, with its pressure corrected to DFT's, to 45% of their starting temperature, and then to 300 K in a few ps. VASP, in r²SCAN+rVV10 without spin, then relaxed each glass's atoms and volume at 0 K. Springs kept the hot anions from pairing. So fast a quench leaves more disorder than a real glass has, and the composition may really crystallise or unmix.", "cell": "Number 4 of 6. One cell's values scatter about the glass's.", "atoms_in_the_cell": {"Hf": 16, "La": 25, "N": 21, "O": 38}, "structure": {"method": "A learned potential's quench, last relaxed in r²SCAN+rVV10 by our DFT code.", "cubic_cell_side_angstrom": 11.808, "positions_angstrom": {"Hf": [[11.24, 8.77, 2.79], [2.18, 9.28, 11.38], [8.79, 10.58, 9.54], [3.09, 5.9, 6.4], [3.24, 8.46, 8.53], [11.25, 10.52, 0.24], [9.47, 1.5, 7.06], [0.52, 2.37, 1.6], [7.85, 3.82, 4.46], [5.38, 5.49, 4.09], [1.19, 8.95, 5.38], [5.23, 5.13, 9.34], [2.8, 4.08, 11.6], [3.3, 11.69, 6.85], [2.45, 6.32, 3.03], [9.26, 6.59, 5.15]], "La": [[8.64, 7.4, 10.6], [9.21, 5.04, 1.71], [5.29, 2.6, 6.88], [11.73, 4.14, 5.25], [9.42, 9.94, 5.76], [0.6, 0.58, 5.4], [0.03, 6.88, 7.99], [1.86, 3.02, 8.11], [10.68, 3.6, 10.55], [6.61, 7.56, 7.22], [5.86, 3.37, 1.61], [4.93, 6.84, 0.91], [4.57, 9.12, 4.91], [9.86, 0.49, 2.93], [7.29, 2.17, 10.33], [7.93, 9.13, 2.41], [8.65, 4.78, 7.94], [6.38, 11.12, 7.62], [0.21, 10.51, 8.74], [3.12, 0.63, 10.29], [3.76, 11.34, 1.99], [6.51, 0.57, 4.15], [3.18, 2.86, 3.75], [5.77, 10.02, 11.07], [0.27, 6.64, 11.61]], "N": [[9.69, 11.38, 7.92], [4.26, 4.68, 2.48], [9.53, 8.05, 3.79], [7.45, 11.74, 10.44], [4.87, 6.76, 5.73], [7.05, 5.3, 2.86], [2.43, 5.04, 4.64], [2.42, 2.48, 0.99], [2.24, 7.76, 6.8], [0.62, 2.17, 3.6], [4.86, 4.83, 11.31], [0.58, 8.89, 0.92], [10.24, 5.73, 9.66], [5.8, 3.51, 4.75], [1.27, 11.02, 11.02], [10.26, 9.64, 10.49], [1.54, 8.12, 9.77], [1.74, 0.32, 8.11], [9.96, 10.16, 1.81], [2.43, 10.57, 5.27], [1.06, 7.67, 3.73]], "O": [[6.79, 9.54, 5.91], [4.85, 1.47, 2.71], [1.14, 4.48, 10.5], [8.07, 2.32, 3.11], [3.72, 9.91, 9.94], [11.56, 9.11, 6.8], [4.29, 9.81, 7.33], [2.9, 1.93, 6.12], [3.89, 9.1, 0.71], [1.24, 5.04, 7.19], [7.44, 1.14, 6.71], [3.95, 4.53, 7.73], [4.66, 0.71, 8.38], [3.27, 2.94, 9.98], [10.07, 0.58, 5.31], [6.87, 8.13, 0.35], [8.92, 3.27, 6.08], [9.74, 4.86, 3.99], [9.22, 2.62, 8.89], [5.03, 0.22, 5.78], [7.4, 9.17, 9.14], [11.24, 0.83, 0.91], [11.51, 2.37, 6.87], [10.54, 5.73, 6.42], [9.93, 6.97, 0.75], [6.43, 3.62, 8.67], [5.51, 10.37, 3.04], [4.53, 7.05, 8.91], [7.05, 6.13, 9.19], [11.33, 4.03, 1.07], [8.25, 10.94, 3.8], [11.55, 10.19, 4.23], [4.75, 0.11, 0.11], [4.18, 7.31, 3.14], [2.27, 5.96, 0.97], [8.92, 7.78, 6.76], [7.56, 5.66, 5.71], [8.51, 3.55, 11.74]]}}, "density": {"method": "The volume that VASP's r²SCAN+rVV10 gave after the learned potential's quench.", "known_error": "It was 4% from the measured density (root mean square) in 45 oxide glasses and dense films.", "g_per_cm3": 7.29}, "thermal_conductivity": {"method": "Calculated by the harmonic theory of Allen and Feldman, in r²SCAN+rVV10 without spin, by our plane-wave PAW DFT code. That relaxed the cell's atoms again at its volume, to 0.003 eV/Å, and found its force constants by perturbation theory, at 500 eV and Γ. They were interpolated to 4×4×4 wavevectors, with the long-ranged forces of the Born charges. A mode's diffusivity sums its couplings to the others by the heat flux, and we gave that sum's delta function a Gaussian's standard deviation of 0.86 meV, which is four spacings of the lower half of the modes. The modes have Bose–Einstein statistics, and the structure is frozen at every temperature. Anharmonicity, the long free paths of sound waves, any electrons' heat and a film's interfaces are left out.", "known_error": "It usually reads low, and it failed its check on films. For about 55 bulk oxide glasses at room temperature, it gave a median 0.8 of the measured value, and 0.65 to 1.1 for eight in ten. About a quarter of those were measured as diffusivities, which we multiplied by our own heat capacities. For 19 oxide and nitride films the median was 0.8 too, but that range was 0.5 to 1.6, and it predicted the changes between one laboratory's films no better than assuming none. In–Zn and In–Ga–Zn oxides read 0.45 to 0.75, and no oxide of Hf or Zr could be checked. Other temperatures are nearly unchecked, and the cold values can be much lower still, as Si₃N₄'s was at 100 K.", "at_300_k_w_per_m_k": 0.702, "along_x_y_and_z_at_300_k_w_per_m_k": [0.722, 0.714, 0.671], "by_temperature_w_per_m_k": {"100 K": 0.389, "150 K": 0.514, "200 K": 0.602, "250 K": 0.661, "300 K": 0.702, "400 K": 0.751, "500 K": 0.777, "600 K": 0.793}}, "dielectric_response": {"method": "Perturbation theory in r²SCAN+rVV10 by our DFT code, on a shifted 2×2×2 mesh, with the ions' part from the harmonic modes at Γ. One soft mode can dominate that part in a cell.", "known_error": "These weren't themselves checked against measurements. In 356 oxide cells both constants were a median 2% above those of a method in VASP, whose static constant erred by about 25% against measured oxides. That one was 1.6 to 1.8 times too high for five of nine films with much La or Zr, and only 0.4 to 0.6 of the four highest measured constants, those of Nb₂O₅, SrTa₂O₆, LaLuO₃ and a bismuth borate.", "electronic_dielectric_constant": 5.18, "static_dielectric_constant": 23.2, "mean_born_charges_e": {"Hf": 4.22, "La": 4.08, "N": -3.2, "O": -2.7}}, "notes_on_the_results": {"remarks": ["1 of the 6 melts showed Bragg peaks at first, and ended amorphous only when cooled again, faster."]}, "run_times": ["r²SCAN+rVV10 relaxation, perturbation theory with a field and Allen–Feldman sums in our DFT code (100 atoms): 1,014 s on 16 vCPUs (AMD EPYC)."]}